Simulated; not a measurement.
{"material": "Pmmn Cu₃Sn(001) on P4/mbm Nb₃Si₂(100)", "family": "joints between two conductors", "design": {"substrate": "Nb3Si2", "film": "Cu3Sn", "fit": 1}, "method": "One abrupt interface between two stoichiometric slabs in vacuum, at 0 K, with the film strained to the substrate. Indices are on the axes of each space group's standard setting. Each crystal was relaxed beforehand in r²SCAN+rVV10 in VASP. The learned potential PET-MAD ranked its faces and endings, and with D3 chose the arrangement, and but for magnetic metals and some other magnets set the film's thinning and inner displacements and each slab's far face, which DFT holds as they are. r²SCAN+rVV10 in our DFT code (PAW, 480 eV, dipole correction) relaxed up to 6 Å on each side of the interface, and the same atoms of each slab alone, for up to three pairs of endings. The values are those of the pair with the highest work of separation less the cost of its two cuts, which is the potential's less what the bare slabs gain in DFT.", "check_against_measurements": {"summary": "The works were compared with published values for 30 pairs. The 6 pairs of solid elements, whose values rest on estimated surface energies, were 0.27 J/m² off (root mean square), but the 24 of a metal on a carbide, nitride or boride, mostly measured as liquid drops and then raised by 28% (the median by which the solid metals' calculated surface energies exceed their liquids' measured surface tensions), were 1.3 J/m² too high on average, and their differences hardly beat predicting none (1.15 against 1.26 J/m²). The work functions of 41 faces, nearly all of elements, were 0.31 eV off, and 0.11 eV too low on average. Works between other compounds, and the distance, are unchecked. About a fifth of the library was added after this comparison: most of its magnets, ordered alloys and semimetals, every crystal of over 24 atoms, and those with Pr, Nd or a noble gas.", "properties": {"work of separation": {"bar": "missed, with an error in a change of 1.18 J/m², against a bar of 0.45 and 1.44 for predicting no change", "least_change_taken_as_resolved": "1.45 J/m²"}, "contact potential": {"bar": "missed, with an error in a change of 0.41 eV, against a bar of 0.30 and 0.82 for predicting no change", "least_change_taken_as_resolved": "0.45 eV"}}}, "warnings": ["Nothing tests how far the two crystals would react in time, or whether this interface could be grown. Other faces, endings or oxygen contents can give very different values."], "caution": "Some of these results are doubtful; see the notes after them.", "substrate": {"formula": "Nb3Si2", "space_group": "P4/mbm", "lattice_lengths_A": [6.72, 6.72, 3.497], "face": "(100)", "cells_in_the_ending": 1, "outer_planes_before_relaxing": "Nb, NbSi at 1.0 Å, NbSi at 2.4 Å", "on_the_relaxed_bare_face": "each element's outermost atom lies at a depth of 0.0 Å for Nb and 0.5 Å for Si", "bare_work_function_eV": 3.41}, "film": {"formula": "Cu3Sn", "space_group": "Pmmn", "lattice_lengths_A": [4.282, 5.459, 4.757], "face": "(001)", "cells_in_the_ending": 1, "outer_planes_before_relaxing": "CuSn, Cu₂ at 0.9 Å, Cu₂ at 2.4 Å", "on_the_relaxed_bare_face": "each element's outermost atom lies at a depth of 0.0 Å for Sn and 0.4 Å for Cu", "note": "The lattice lengths are the unstrained crystal's, and the bare levels the strained film's.", "bare_work_function_eV": 4.59}, "fit": "4 cells of Cu₃Sn(001) on 4 of Nb₃Si₂(100), with [1-10] along [001], in 94.0 Å² and 176 atoms; the film is strained by +1.1% and −0.5% in the plane and −0.1% along its normal", "values": {"work_of_separation_J_per_m2": 3.12, "shortest_distance_across_A": 2.3, "contact_potential_eV": 1.18}, "standard_errors": {}, "definitions": {"work_of_separation_J_per_m2": "The energy to part the interface into two relaxed slabs, with the film still strained.", "shortest_distance_across_A": "The shortest distance between an atom of the substrate and one of the film.", "contact_potential_eV": "The film's work function less the substrate's, on the bare faces that join."}, "search": ["the learned potential PET-MAD, with D3's dispersion, relaxed 30 placings of 3 pairs of endings, and has a work of separation of 3.25 J/m² for this one", "Nb₃Si₂ ends, before relaxing and in one cell of its face, in Nb, NbSi at 1.0 Å, NbSi at 2.4 Å", "Cu₃Sn ends, before relaxing and in one cell of its face, in CuSn, Cu₂ at 0.9 Å, Cu₂ at 2.4 Å"], "other_endings": ["in the same DFT with Nb₃Si₂ ending in NbSi, Nb at 1.2 Å, NbSi at 2.2 Å, which ranks 0.51 J/m² behind: contact potential +0.23 eV and work of separation 2.75 J/m², with a bare work function of 4.36 eV for Nb₃Si₂ and Cu–Si nearest across (its joined cell's furthest atom, of Cu, moved 1.97 Å; less sure, for a rearranged joined cell and the start of a reaction or of mixing)", "in the same DFT with Nb₃Si₂ ending in NbSi, NbSi at 1.5 Å, Nb at 2.5 Å, which ranks 0.72 J/m² behind: contact potential +0.16 eV and work of separation 2.42 J/m², with a bare work function of 4.43 eV for Nb₃Si₂ and Cu–Si nearest across (its joined cell's furthest atom, of Cu, moved 2.50 Å; less sure, for a rearranged joined cell)"], "bonding": "shortest distance across 2.30 Å (Cu–Si, the film's atom first); contacts within 1.17 times their covalent radii and 0.7 Å of both atoms' shortest: Cu–Si 7.4 per nm² at 2.30–2.40 Å, Cu–Nb 27.7 per nm² at 2.65–3.01 Å, Sn–Nb 8.5 per nm² at 2.78–3.03 Å, Sn–Si 1.1 per nm² at 2.91 Å", "structure": {"cell_A": [[-6.995, 0.0, 0.0], [-3.497, -13.439, 0.0], [0.0, 0.0, 40.32]], "symbols": "Si Nb Nb Si Nb Si Nb Nb Si Nb Si Nb Nb Si Nb Si Nb Nb Si Nb Si Nb Nb Si Nb Si Nb Nb Si Nb Si Nb Nb Si Nb Si Nb Nb Si Nb Si Nb Nb Si Nb Si Nb Nb Si Nb Si Nb Nb Si Nb Si Nb Nb Si Nb Si Nb Nb Si Nb Si Nb Nb Si Nb Si Nb Nb Si Nb Si Nb Nb Si Nb Sn Cu Cu Cu Cu Cu Cu Sn Sn Cu Cu Cu Cu Cu Cu Sn Sn Cu Cu Cu Cu Cu Cu Sn Sn Cu Cu Cu Cu Cu Cu Sn Sn Cu Cu Cu Cu Cu Cu Sn Sn Cu Cu Cu Cu Cu Cu Sn Sn Cu Cu Cu Cu Cu Cu Sn Sn Cu Cu Cu Cu Cu Cu Sn Sn Cu Cu Cu Cu Cu Cu Sn Sn Cu Cu Cu Cu Cu Cu Sn Sn Cu Cu Cu Cu Cu Cu Sn Sn Cu Cu Cu Cu Cu Cu Sn", "substrate_atoms": 80, "positions_from_the_learned_potential_A": [[-6.99, -4.23, 6.75], [-5.24, -2.41, 7.31], [-5.25, -5.54, 8.2], [-6.99, -0.82, 8.32], [-6.99, -3.36, 9.31], [-7.0, -5.89, 10.12], [-5.25, -1.13, 10.48], [-5.25, -4.53, 11.51], [-6.99, -2.5, 11.79], [-6.99, -6.72, 12.64], [-6.99, -4.21, 13.5], [-5.25, -2.21, 13.8], [-5.25, -5.58, 14.82], [-7.01, -0.84, 15.17], [-7.0, -3.35, 16.02], [-7.04, -5.88, 16.82], [-5.26, -1.13, 17.12], [-5.25, -4.54, 17.98], [-6.85, -2.53, 18.62], [-6.9, -6.68, 19.28], [-3.5, -4.23, 6.75], [-1.75, -2.41, 7.31], [-1.75, -5.54, 8.2], [-3.5, -0.82, 8.32], [-3.5, -3.36, 9.31], [-3.5, -5.89, 10.12], [-1.75, -1.13, 10.48], [-1.75, -4.53, 11.51], [-3.5, -2.5, 11.79], [-3.5, -6.72, 12.64], [-3.5, -4.21, 13.5], [-1.75, -2.21, 13.8], [-1.75, -5.57, 14.82], [-3.48, -0.85, 15.16], [-3.5, -3.36, 16.0], [-3.46, -5.89, 16.84], [-1.75, -1.18, 17.22], [-1.75, -4.46, 18.1], [-3.63, -2.51, 18.56], [-3.62, -6.72, 19.32], [-6.99, -10.95, 6.75], [-5.24, -9.13, 7.31], [-5.25, -12.26, 8.2], [-6.99, -7.54, 8.32], [-6.99, -10.08, 9.31], [-7.0, -12.61, 10.12], [-5.25, -7.85, 10.48], [-5.25, -11.25, 11.51], [-6.99, -9.22, 11.79], [-3.5, 0.0, 12.64], [-6.99, -10.93, 13.5], [-5.25, -8.93, 13.8], [-5.24, -12.3, 14.85], [-7.01, -7.56, 15.12], [-6.99, -10.08, 15.97], [-6.99, -12.59, 16.85], [-5.25, -7.85, 17.06], [-5.24, -11.2, 18.1], [-6.93, -9.2, 18.44], [-6.75, -13.3, 19.35], [-3.5, -10.95, 6.75], [-8.74, -9.13, 7.31], [-8.74, -12.26, 8.2], [-3.5, -7.54, 8.32], [-3.5, -10.08, 9.31], [-3.5, -12.61, 10.12], [-8.74, -7.85, 10.48], [-8.74, -11.25, 11.51], [-3.5, -9.22, 11.79], [0.0, 0.0, 12.64], [-3.5, -10.93, 13.5], [-8.74, -8.93, 13.8], [-8.75, -12.3, 14.84], [-3.49, -7.57, 15.12], [-3.49, -10.09, 15.99], [-3.49, -12.61, 16.92], [-8.75, -7.88, 17.1], [-8.74, -11.14, 18.05], [-3.57, -9.22, 18.51], [-0.14, -0.03, 19.47], [-4.8, -5.28, 33.57], [-6.98, -6.96, 33.16], [-2.37, -6.1, 32.66], [-7.23, -4.45, 32.65], [-8.12, -7.83, 31.13], [-5.85, -6.08, 31.13], [-6.11, -3.6, 30.52], [-8.3, -5.28, 30.29], [-4.8, -5.27, 28.78], [-6.99, -6.95, 28.6], [-2.38, -6.1, 27.91], [-7.22, -4.44, 27.91], [-8.09, -7.8, 26.42], [-5.88, -6.1, 26.42], [-6.14, -3.59, 25.69], [-8.28, -5.19, 25.59], [-4.68, -5.18, 24.0], [-6.89, -6.83, 24.04], [-2.27, -6.02, 23.38], [-7.13, -4.41, 22.96], [-7.57, -7.55, 21.81], [-5.37, -5.99, 21.5], [-6.47, -4.06, 20.39], [-1.71, -5.22, 20.98], [-9.17, -8.64, 33.57], [-4.36, -10.32, 33.16], [-6.74, -9.46, 32.66], [-4.6, -7.81, 32.65], [-5.5, -11.19, 31.13], [-3.23, -9.44, 31.13], [-3.49, -6.96, 30.52], [-5.68, -8.64, 30.29], [-9.17, -8.63, 28.78], [-4.36, -10.31, 28.6], [-6.76, -9.46, 27.91], [-4.59, -7.8, 27.91], [-5.47, -11.16, 26.42], [-3.26, -9.46, 26.42], [-3.46, -6.95, 25.72], [-5.67, -8.68, 25.59], [-9.07, -8.64, 24.01], [-4.05, -10.16, 22.86], [-6.61, -9.5, 23.06], [-4.67, -7.75, 23.4], [-5.1, -11.61, 21.04], [-8.72, -8.72, 19.83], [-2.99, -7.73, 21.68], [-5.3, -8.69, 20.85], [-6.55, -12.0, 33.57], [-5.23, -0.24, 33.16], [-4.12, -12.82, 32.66], [-8.97, -11.17, 32.65], [-6.37, -1.11, 31.13], [-7.6, -12.8, 31.13], [-7.86, -10.32, 30.52], [-10.05, -12.0, 30.29], [-6.55, -11.99, 28.78], [-5.24, -0.23, 28.6], [-4.13, -12.82, 27.91], [-8.96, -11.16, 27.91], [-6.34, -1.08, 26.42], [-7.63, -12.82, 26.42], [-7.83, -10.34, 25.73], [-10.09, -11.98, 25.51], [-6.02, -11.9, 23.91], [-5.26, -0.25, 24.05], [-3.51, -12.76, 22.66], [-8.65, -11.15, 23.42], [-6.86, -1.89, 21.54], [-7.47, -12.61, 21.88], [-7.08, -10.6, 20.31], [-9.51, -11.15, 20.83], [-7.42, -1.92, 33.57], [-2.61, -3.6, 33.16], [-5.0, -2.74, 32.66], [-2.85, -1.09, 32.65], [-3.75, -4.47, 31.13], [-1.48, -2.72, 31.13], [-1.74, -0.24, 30.52], [-3.93, -1.92, 30.29], [-7.42, -1.91, 28.78], [-2.62, -3.59, 28.6], [-5.01, -2.74, 27.91], [-2.84, -1.08, 27.91], [-3.72, -4.44, 26.42], [-1.51, -2.74, 26.42], [-1.77, -0.24, 25.79], [-3.96, -1.97, 25.68], [-0.61, -1.91, 24.02], [-2.65, -3.38, 22.6], [-5.16, -2.75, 23.36], [-3.04, -1.06, 23.55], [-3.94, -4.13, 20.33], [-1.77, -2.34, 19.95], [-1.84, -0.53, 21.58], [-4.34, -1.66, 21.21]], "relaxed_positions_A": [[-6.99, -4.23, 6.75], [-5.24, -2.41, 7.31], [-5.25, -5.54, 8.2], [-6.99, -0.82, 8.32], [-6.99, -3.36, 9.31], [-7.0, -5.89, 10.12], [-5.25, -1.13, 10.48], [-5.25, -4.53, 11.51], [-6.99, -2.5, 11.79], [-6.99, -6.72, 12.64], [-6.99, -4.21, 13.5], [-5.25, -2.21, 13.8], [-5.25, -5.59, 14.82], [-7.01, -0.85, 15.17], [-7.01, -3.35, 16.04], [-7.04, -5.88, 16.85], [-5.26, -1.13, 17.12], [-5.25, -4.53, 18.0], [-6.85, -2.54, 18.66], [-6.86, -6.71, 19.33], [-3.5, -4.23, 6.75], [-1.75, -2.41, 7.31], [-1.75, -5.54, 8.2], [-3.5, -0.82, 8.32], [-3.5, -3.36, 9.31], [-3.5, -5.89, 10.12], [-1.75, -1.13, 10.48], [-1.75, -4.53, 11.51], [-3.5, -2.5, 11.79], [-3.5, -6.72, 12.64], [-3.5, -4.21, 13.5], [-1.75, -2.21, 13.8], [-1.75, -5.58, 14.81], [-3.49, -0.86, 15.17], [-3.49, -3.37, 16.03], [-3.46, -5.89, 16.86], [-1.75, -1.16, 17.22], [-1.76, -4.47, 18.1], [-3.64, -2.49, 18.6], [-3.67, -6.73, 19.38], [-6.99, -10.95, 6.75], [-5.24, -9.13, 7.31], [-5.25, -12.26, 8.2], [-6.99, -7.54, 8.32], [-6.99, -10.08, 9.31], [-7.0, -12.61, 10.12], [-5.25, -7.85, 10.48], [-5.25, -11.25, 11.51], [-6.99, -9.22, 11.79], [-3.5, 0.0, 12.64], [-6.99, -10.93, 13.5], [-5.25, -8.93, 13.8], [-5.24, -12.31, 14.84], [-7.01, -7.58, 15.14], [-7.0, -10.09, 16.0], [-7.0, -12.59, 16.87], [-5.25, -7.84, 17.09], [-5.25, -11.21, 18.08], [-6.93, -9.19, 18.49], [-6.81, -13.27, 19.4], [-3.5, -10.95, 6.75], [-8.74, -9.13, 7.31], [-8.74, -12.26, 8.2], [-3.5, -7.54, 8.32], [-3.5, -10.08, 9.31], [-3.5, -12.61, 10.12], [-8.74, -7.85, 10.48], [-8.74, -11.25, 11.51], [-3.5, -9.22, 11.79], [0.0, 0.0, 12.64], [-3.5, -10.93, 13.5], [-8.74, -8.93, 13.8], [-8.75, -12.31, 14.83], [-3.49, -7.58, 15.14], [-3.5, -10.09, 16.02], [-3.49, -12.61, 16.92], [-8.76, -7.88, 17.12], [-8.73, -11.15, 18.07], [-3.58, -9.23, 18.57], [-0.12, -0.07, 19.46], [-4.75, -5.18, 33.69], [-6.93, -6.86, 33.29], [-2.32, -6.0, 32.78], [-7.17, -4.35, 32.78], [-8.07, -7.73, 31.26], [-5.8, -5.98, 31.25], [-6.06, -3.5, 30.64], [-8.24, -5.18, 30.41], [-4.75, -5.18, 28.91], [-6.93, -6.86, 28.72], [-2.33, -6.01, 28.03], [-7.16, -4.35, 28.03], [-8.04, -7.7, 26.55], [-5.83, -6.01, 26.55], [-6.07, -3.49, 25.86], [-8.23, -5.09, 25.64], [-4.68, -5.1, 24.13], [-6.87, -6.8, 24.12], [-2.27, -5.97, 23.45], [-7.12, -4.4, 22.99], [-7.54, -7.51, 21.87], [-5.37, -6.0, 21.63], [-6.44, -4.13, 20.4], [-1.73, -5.23, 21.0], [-9.12, -8.54, 33.69], [-4.3, -10.22, 33.29], [-6.69, -9.36, 32.78], [-4.55, -7.71, 32.78], [-5.44, -11.09, 31.26], [-3.17, -9.34, 31.25], [-3.43, -6.86, 30.64], [-5.62, -8.54, 30.41], [-9.12, -8.54, 28.91], [-4.31, -10.22, 28.72], [-6.7, -9.37, 28.03], [-4.54, -7.7, 28.03], [-5.41, -11.06, 26.55], [-3.2, -9.37, 26.55], [-3.4, -6.84, 25.84], [-5.6, -8.58, 25.71], [-9.05, -8.59, 24.11], [-4.03, -10.12, 22.93], [-6.56, -9.38, 23.27], [-4.6, -7.67, 23.5], [-5.04, -11.59, 21.03], [-8.73, -8.73, 19.88], [-2.96, -7.69, 21.75], [-5.27, -8.71, 20.96], [-6.5, -11.9, 33.69], [-5.18, -0.14, 33.29], [-4.07, -12.72, 32.78], [-8.92, -11.07, 32.78], [-6.32, -1.01, 31.26], [-7.54, -12.7, 31.25], [-7.81, -10.22, 30.64], [-9.99, -11.9, 30.41], [-6.49, -11.9, 28.91], [-5.18, -0.14, 28.72], [-4.08, -12.73, 28.03], [-8.91, -11.06, 28.03], [-6.29, -0.98, 26.55], [-7.58, -12.73, 26.55], [-7.78, -10.25, 25.85], [-10.04, -11.88, 25.59], [-6.09, -11.82, 24.1], [-5.24, -0.16, 24.11], [-3.66, -12.64, 22.88], [-8.64, -11.09, 23.46], [-6.97, -2.09, 21.63], [-7.32, -12.56, 21.97], [-7.05, -10.59, 20.33], [-9.42, -11.3, 20.9], [-7.37, -1.82, 33.69], [-2.56, -3.5, 33.29], [-4.94, -2.64, 32.78], [-2.8, -0.99, 32.78], [-3.69, -4.37, 31.26], [-1.42, -2.62, 31.25], [-1.69, -0.14, 30.64], [-3.87, -1.82, 30.41], [-7.37, -1.82, 28.91], [-2.56, -3.5, 28.72], [-4.95, -2.65, 28.03], [-2.79, -0.99, 28.03], [-3.66, -4.34, 26.55], [-1.46, -2.65, 26.55], [-1.72, -0.15, 25.95], [-3.9, -1.87, 25.74], [-0.56, -1.77, 24.12], [-2.45, -3.17, 22.48], [-5.12, -2.69, 23.42], [-3.04, -0.99, 23.55], [-3.93, -4.08, 20.37], [-1.79, -2.34, 19.96], [-1.8, -0.53, 21.57], [-4.5, -1.57, 21.22]], "largest_force_eV_per_A": 0.068}, "notes_on_the_results": {"warnings": ["The joined cell has rearranged, moving an atom of Cu in Cu₃Sn by 2.5 Å, and another search could end elsewhere.", "The crystals have begun to react or mix, and the values include that. These atoms have lost at least half of their shortest bonds to their own crystal, and are bonded to the other: 1 Cu of Cu₃Sn (from Cu to Si)."]}, "run_times": ["structure search with the learned potential PET-MAD and D3 (176 atoms): 490 s on 16 vCPUs (AMD EPYC).", "r²SCAN+rVV10 relaxation of a slab in our DFT code, 7 runs (80 to 176 atoms): 156 to 2,846 s each on 16 vCPUs (Intel Xeon).", "r²SCAN+rVV10 single point of a slab in our DFT code, 3 runs (176 atoms): 348 to 488 s each on 60 vCPUs (AMD EPYC, Intel Xeon).", "r²SCAN+rVV10 single point of a slab in our DFT code, 4 runs (80 to 96 atoms): 146 to 314 s each on 16 vCPUs (Intel Xeon)."]}